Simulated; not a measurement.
{"formula": "TiCoPtIn", "space_group": "F-43m", "property": "Bader charges", "method": {"name": "r²SCAN, with Bader's analysis of the density", "program": "our DFT code", "known_error": "In our tests on over 100 crystals, our DFT code's and VASP's mean charges of an element differed by 0.01 e in the median, and by about 0.3 e at most, in perchlorates, where our DFT code's match a calculation with all the electrons."}, "notes": ["A Bader charge is not an oxidation state: in a salt it's usually smaller, and in an alloy it also counts how the atoms share the space.", "Our own script averages the atoms' charges, and gives any maximum of the density on a bond between two like atoms of a non-metal or metalloid to those atoms.", "Electrons between the atoms, as in an electride, count as an atom's unless the density has a maximum there.", "The values leave out spin–orbit coupling.", "The remaining notes are on the crystal's structure and ground state.", "r²SCAN puts the magnetic metals Cr, Fe and Co too low in energy beside many of their compounds, so one that has been made can seem unstable, most of all where that element is among its competing phases.", "r²SCAN can give a metal moments that are too large, or that the real one lacks, and can choose the wrong order."], "caution": "The crystal's structure or ground state is in some doubt; see the notes after the results.", "structure": {"cell": {"a": 6.291}, "sites": [["Ti", "4a", 0, 0, 0], ["Co", "4c", 0.25, 0.25, 0.25], ["Pt", "4d", 0.75, 0.75, 0.75], ["In", "4b", 0.5, 0.5, 0.5]], "relaxed_in": "r²SCAN", "starting_structure": "a calculated one from the Alexandria database"}, "values": {"mean_charges_e": {"Ti": 1.48, "Co": -0.22, "Pt": -1.69, "In": 0.43}, "mean_basin_volumes_Å3": {"Ti": 10.0, "Co": 14.1, "Pt": 22.6, "In": 15.6}}, "ground_state": {"method": "r²SCAN", "program": "our DFT code", "energy_above_hull_meV_per_atom": 13, "magnetic_order": "ferromagnetic", "kind_of_order_is_decided_in_this_method": false}, "notes_on_the_results": {"notes": ["The remaining notes are on the crystal's structure and ground state.", "The magnetic order is undecided, since the lowest states are too close to rank with confidence."]}, "run_times": {"this_property": ["Our DFT code, r²SCAN single point with Bader charges (4 atoms, 3,456 k-points, spin-polarised): 62 s on 4 vCPUs (Intel Xeon)."]}}